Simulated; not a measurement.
{"formula": "BiNiIO6", "space_group": "P-31c", "property": "lattice thermal conductivity", "of": {"temperature_K": 600}, "method": {"name": "the phonons' Boltzmann equation with three-phonon, four-phonon and isotope scattering but none by spins, and wave-like tunnelling between branches, on forces from r²SCAN", "program": "The DFT code, phono3py 4.13 and FourPhonon 1.3, with our own scripts for the force constants", "known_error": "In our test of r²SCAN near 300 K on 44 crystals that are bonded in three dimensions, it lay typically 13% above single crystals' measured values and 50% above polycrystals', and one in ten was off by a factor of 2. None of those was a metal or a magnet, or held hydrogen."}, "notes": ["The crystal is taken as perfectly ordered, and any mixing of its elements on one kind of site, as in a solid solution, would usually lower the conductivity, and greatly if their masses differ widely.", "The conductivity is a mean over directions, for the perfect lattice as it is at 0 K, whether or not that survives to this temperature.", "The force constants were fitted to the forces in 40 randomly displaced supercells, with Born charges found by perturbation theory with PBEsol+U, on the crystal as relaxed in that, with a U of 6.2 eV on Ni.", "The strongest bonds set the cubic forces' share, which says little of a loosely held atom.", "The carriers' medians are weighted by the heat that each mode carries, and that of the free path needn't be the product of the other two. These medians follow whichever modes still carry the heat, so more scattering can raise them.", "Branches are counted from the lowest at each wavevector.", "The phonons' mesh has 405 wavevectors, and a listed mode's share of the heat is that of all its equivalent wavevectors together. The modes nearest Γ also stand for the longer waves that the mesh misses, so their shares, and those of the lowest frequencies, depend on the mesh.", "Tunnelling between branches is in the conductivity, and is left out of the shares of the heat and of the medians.", "The heat capacity and the diffusivity too are the vibrations' alone.", "Wavevectors q are in the reciprocal axes of the conventional cell.", "The vibrations are calculated without spin–orbit coupling, which can shift them with such heavy atoms.", "The remaining notes are on the crystal's structure and ground state.", "With spin–orbit coupling a gap in r²SCAN is usually too narrow, so it needn't be nearer the real one than the gap without.", "r²SCAN can choose the wrong magnetic order, or give one to a crystal that really has none."], "caution": "The crystal's structure or ground state is in some doubt; see the notes after the results.", "structure": {"cell": {"a": 5.196, "c": 9.91}, "sites": [["Bi", "2b", 0, 0, 0], ["Ni", "2c", "1/3", "2/3", 0.25], ["I", "2d", "2/3", "1/3", 0.25], ["O", "12i", 0.0216, 0.3784, 0.6422]], "relaxed_in": "r²SCAN", "starting_structure": "a calculated one from the Alexandria database"}, "values": {"conductivity_W_per_m_K": 2.5, "conductivity_by_axis_W_per_m_K": {"a": 2.7, "b": 2.7, "c": 2.3}, "isotopically_pure_conductivity_W_per_m_K": 2.5, "conductivity_in_100_nm_grains_W_per_m_K": 2.2, "conductivity_by_axis_within_one_100_nm_grain_W_per_m_K": {"a": 2.3, "b": 2.3, "c": 2.0}, "frequency_below_which_heat_is_carried_in_100_nm_grains_cm-1": {"50%": 66, "90%": 406}, "percent_of_heat_by_the_lowest_three_branches_in_100_nm_grains": 50, "lattice_thermal_diffusivity_mm2_per_s": 0.85, "isochoric_heat_capacity_MJ_per_m3_K": 2.99, "heat_carriers": {"median_free_path_nm": 9.9, "median_speed_km_per_s": 2.2, "median_lifetime_ps": 4.4, "percent_of_heat_capacity_that_carries_half_the_heat": 1.2}, "frequency_below_which_heat_is_carried_cm-1": {"50%": 57, "90%": 306}, "percent_of_heat_by_frequency_cm-1": {"0 to 100": 70, "100 to 200": 13, "200 to 300": 6, "300 to 400": 2, "400 to 500": 2, "500 to 600": 3, "over 600": 3}, "percent_of_heat_by_branch": {"1": 22, "2": 18, "3": 18, "4": 3, "5": 6, "6": 2, "7 to 54": 32}, "modes_that_carry_the_most_heat": [{"branch": 3, "at": "q = (1/9, 0, 0)", "equivalent_wavevectors": 6, "frequency_cm-1": 47, "speed_km_per_s": 5.4, "lifetime_ps": 9.7, "percent_of_heat": 6.9}, {"branch": 1, "at": "q = (1/9, 0, 1/5)", "equivalent_wavevectors": 12, "frequency_cm-1": 29, "speed_km_per_s": 2.6, "lifetime_ps": 23, "percent_of_heat": 6.2}, {"branch": 3, "at": "q = (1/9, 0, 1/5)", "equivalent_wavevectors": 12, "frequency_cm-1": 57, "speed_km_per_s": 4.7, "lifetime_ps": 5.8, "percent_of_heat": 5.2}, {"branch": 2, "at": "q = (1/9, 0, 1/5)", "equivalent_wavevectors": 12, "frequency_cm-1": 31, "speed_km_per_s": 3.1, "lifetime_ps": 12, "percent_of_heat": 4.7}, {"branch": 1, "at": "q = (1/9, 0, 0)", "equivalent_wavevectors": 6, "frequency_cm-1": 20, "speed_km_per_s": 2.2, "lifetime_ps": 30, "percent_of_heat": 3.7}, {"branch": 3, "at": "q = (0, 0, 1/5)", "equivalent_wavevectors": 2, "frequency_cm-1": 33, "speed_km_per_s": 4.8, "lifetime_ps": 16, "percent_of_heat": 2.7}, {"branch": 2, "at": "q = (1/9, 0, 0)", "equivalent_wavevectors": 6, "frequency_cm-1": 28, "speed_km_per_s": 3.2, "lifetime_ps": 8.5, "percent_of_heat": 2.1}, {"branch": 1, "at": "q = (1/9, 0, 2/5)", "equivalent_wavevectors": 12, "frequency_cm-1": 40, "speed_km_per_s": 2.3, "lifetime_ps": 12, "percent_of_heat": 2.0}], "heat_capacity_weighted_anharmonic_linewidth_percent_of_frequency": 3.4, "cubic_forces_at_classical_thermal_displacements_percent_of_harmonic": 20, "four_phonon_percent_of_heat_carrying_phonons_scattering": 13, "tunnelling_percent_of_conductivity": 19}, "ground_state": {"method": "r²SCAN", "program": "dft", "energy_above_hull_meV_per_atom": 0, "magnetic_order": "antiferromagnetic"}, "notes_on_the_results": {"notes": ["The forces are those of the antiferromagnetic state that was calculated, at 0 K. Its spins then have less symmetry than the crystal, so the fit averages the force constants over their domains, and misses the harmonic forces by 0.7%. Heat that the spins carry is left out, and so is their scattering of phonons. That scattering would lower the lattice's part, above all where the spins are disordered. In our test at 300 K, MnF₂, MnO and MnTe, and NiO and Fe₂O₃ with a U, came out at 0.7 to 1.4 times their measured conductivities, but Cr₂O₃ at 3.4 times.", "The conductivity would be 13% higher without four-phonon scattering, and unchanged in the relaxation-time approximation.", "Our own correction for the longest sound waves, which phono3py's mesh samples poorly, gives 11% of the conductivity.", "The grains' walls are taken to scatter every phonon. The conductivity in grains includes 0.48 W/(m K) of tunnelling, which was calculated again with the walls' scattering added to the modes' widths. The values by axis within one grain include tunnelling.", "Tunnelling isn't calculated again for the mean values without four-phonon scattering and with one isotope of each element, but is held at 0.48 W/(m K).", "By the fitted force constants, the lowest optical mode at Γ is 75 cm⁻¹, moving the atoms mostly perpendicular to c, with 98% of its kinetic energy on Bi; and the lowest mode of the waves that double the cell, at M, is 43 cm⁻¹, moving the atoms mostly perpendicular to c, with 56% of its kinetic energy on Bi, 19% on I and 16% on O. A mode can be low because its atoms are heavy, so these shares needn't show which atom is held most loosely.", "A separate calculation of its harmonic spectrum, by frozen waves, found no imaginary mode at its own wavevectors.", "The remaining notes are on the crystal's structure and ground state.", "The ground state's band edges weren't searched for again with spin–orbit coupling, so its gap with that may be too wide.", "Without a U, the gap in r²SCAN of a compound with moments on an open d shell can be several times too narrow."]}, "run_times": {"this_property": ["Drawing of randomly displaced supercells: 2 s on 4 vCPUs (AMD EPYC).", "r²SCAN single point, 44 runs (spin-polarised): from 53 s (144 atoms, 4 k-points) to 5.8 min (180 atoms, 9 k-points) on 16 vCPUs (Intel Xeon), summing to 98 min.", "PBEsol+U single point, 2 runs (36 atoms, spin-polarised): 55 s (24 k-points) and 56 s (90 k-points) on 4 vCPUs.", "PBEsol+U relaxation (36 atoms, 24 k-points, spin-polarised, 5 steps): 46 s on 4 vCPUs (Intel Xeon 6975P-C).", "PBEsol+U single point with band energies, 2 runs (36 atoms, 90 k-points, spin-polarised): 4 s (bands at 46 k-points) and 5 s (bands at 75 k-points) on one H100 GPU.", "PBEsol+U single point with band energies (36 atoms, 90 k-points, bands at 10 k-points, spin-polarised): 3.2 min on 4 vCPUs (Intel Xeon Platinum 8488C).", "PBEsol+U DFPT permittivity and Born charges with their ground state (36 atoms, 45 k-points, 112-point k-mesh for the density and further k-points of its own for the field's response, spin-polarised): 23 s on one H100 GPU.", "phono3py and FourPhonon, phonon Boltzmann transport with three-phonon scattering and randomly sampled four-phonon processes, after a fit of force constants to given forces (18 atoms, 405 three-phonon q-points): 3.3 min on 16 vCPUs (AMD EPYC).", "Together these used 28 vCPU-hours and 32 s of an H100."]}}